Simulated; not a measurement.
{"formula": "RuIr5", "space_group": "Cmmm", "property": "relaxed structure and formation energy", "method": {"name": "r²SCAN", "program": "dft", "known_error": "On alloys and other crystals with few anions or none in our tests, it missed measured formation enthalpies by 0.05 eV per atom and volumes by 1.5% on average. Its competing phases and elements may have used one too. Put on one zero, their energies agreed within 0.13 meV per atom in nine of ten, but about one magnetic run in fifty ended in another state."}, "notes": ["A learned potential took the relaxation's first steps, and DFT finished it. No distortion of lower symmetry was looked for, except any that an order of spins or orbitals brings, so the crystal may be unstable against one.", "The values with spin–orbit coupling rest on a further run, with no atom moved. All the others leave it out.", "The hull is built from a list of measured and predicted phases of these elements, in the same method. Most of those were relaxed by a learned potential and then loosely by DFT, which in a few left the potential's cell as it was.", "In our tests the cohesive energies of 22 transition metals missed by 0.4 eV per atom on average, and a compound carries its elements' errors in proportion.", "The states at the Fermi level are averaged over about 0.1 eV.", "A label such as Ir1 counts that element's sites, in the structure's order.", "The formation energy is relative to hcp Ru and fcc Ir.", "Our list of phases has no other structure of this formula, so none was compared."], "values": {"formation_energy_eV_per_atom": -0.038, "energy_above_hull_meV_per_atom": 0, "cohesive_energy_eV_per_atom": 7.02, "band_gap_eV": 0.0, "states_at_fermi_level_per_eV_per_atom": 0.76, "unenhanced_sommerfeld_coefficient_mJ_per_K2_per_mol_of_atoms": 1.78, "density_g_per_cm3": 20.89, "volume_Å3_per_atom": 14.07, "magnetic_order": "none", "formation_energy_with_spin_orbit_eV_per_atom": -0.046, "band_gap_with_spin_orbit_eV": 0.0, "states_at_fermi_level_with_spin_orbit_per_eV_per_atom": 0.79, "dimensions_of_bonding": 3, "is_polar": false, "nearest_neighbours_Å": {"Ir–Ir": 2.69, "Ru–Ir": 2.69}, "neighbours": {"Ru": "12 Ir (4 at 2.69 and 8 at 2.71 Å) [cuboctahedron]", "Ir1": "8 Ir (4 at 2.69 and 4 at 2.70 Å) and 4 Ru at 2.71 Å [cuboctahedron]", "Ir2": "2 Ru at 2.69 Å and 10 Ir at 2.69 to 2.75 Å [cuboctahedron]", "Ir3": "10 Ir at 2.70 to 2.73 Å and 2 Ru at 2.71 Å [cuboctahedron]"}, "shortest_distances_of_other_pairs_Å": {"Ru–Ru": 3.83}, "lowest_mixture_of_other_formulas": [{"formula": "RuIr8", "space_group": "I4/mmm", "share_of_atoms": 0.857, "formation_energy_eV_per_atom": -0.03, "structure_is_from": "Alexandria"}, {"formula": "RuIr", "space_group": "Pmma", "share_of_atoms": 0.143, "formation_energy_eV_per_atom": -0.052, "structure_is_from": "our own calculations"}], "energy_above_that_mixture_meV_per_atom": -4}, "structure": {"cell": {"a": 3.831, "b": 11.502, "c": 3.832}, "sites": [["Ru", "2a", 0, 0, 0], ["Ir", "2c", 0.5, 0, 0.5], ["Ir", "4i", 0, 0.3355, 0], ["Ir", "4j", 0, 0.166, 0.5]], "relaxed_in": "r²SCAN", "before_relaxation": {"source": "a calculated one from the Alexandria database", "space_group": "Cmmm", "cell": {"a": 3.867, "b": 11.58, "c": 3.86}, "sites": [["Ru", "2a", 0, 0, 0], ["Ir", "2c", 0.5, 0, 0.5], ["Ir", "4i", 0, 0.3354, 0], ["Ir", "4j", 0, 0.166, 0.5]]}}, "notes_on_the_results": {"notes": ["The relaxed crystal is itself among the listed phases, one from Alexandria.", "No lower state came from starting with parallel or opposed spins."]}, "run_times": {"relaxation_and_ground_state": ["The learned potential PET-MAD, first guess at the structure, which DFT may not use (6 atoms): 8 s on 4 vCPUs (Intel Xeon).", "r²SCAN single point, 10 runs: from 9 s (6 atoms, 120 k-points, spin-polarised) to 40 s (12 atoms, 200 k-points, spin-polarised, light settings) on 4 vCPUs (Intel Xeon), summing to 3.0 min.", "r²SCAN single point, 2 runs (12 atoms, spin-polarised, light settings): 11 s (200 k-points) and 16 s (270 k-points) on 16 vCPUs (Intel Xeon).", "r²SCAN relaxation (6 atoms, 480 k-points, 5 steps): 15 s on 4 vCPUs (Intel Xeon).", "r²SCAN relaxation (6 atoms, 972 k-points, 4 steps): 6 s on 16 vCPUs (Intel Xeon).", "r²SCAN single point with band energies (6 atoms, 540 k-points, bands at 375 k-points): 21 s on 16 vCPUs (Intel Xeon).", "r²SCAN single point with density of states (6 atoms, 288 k-points, 2,304-point k-mesh for the density of states): 12 s on 4 vCPUs (Intel Xeon).", "r²SCAN+SOC single point with density of states (6 atoms, 288 k-points, 2,304-point k-mesh for the density of states): 24 s on 16 vCPUs (Intel Xeon).", "Together these used 35 vCPU-minutes."]}}